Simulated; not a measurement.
{"formula": "SrTa2O6", "space_group": "Pnma", "property": "relaxed structure and ground state", "method": {"name": "B3LYP", "program": "dft", "in_general": "The crystal is relaxed with density functional theory in a plane-wave PAW code, using B3LYP, a hybrid functional that was fitted to molecules, with a fifth of exact exchange, with spin. DFT starts from a learned potential's guess (PET-MAD or PET-OMat) where that lies near the starting structure, and from the starting structure too where the guess goes far. A few collinear magnetic orders are tried wherever a moment survives, and the relaxation keeps the starting symmetry unless such an order lowers it. All this is at 0 K, for perfectly ordered crystals, without zero-point energy, spin–orbit coupling, a Hubbard U or long-range dispersion forces. Here r²SCAN relaxes each crystal first and searches its magnetic orders. B3LYP then relaxes it again on a coarser k-mesh, and its energy is corrected to the usual mesh by the change that r²SCAN shows between the two. In HSE06, where we tested it, that leaves an error of about 2 meV per atom in an insulator, and up to 20 in a metal. Where both functionals give a crystal no moments and a gap of over 0.15 eV, and r²SCAN shows that the coarser mesh displaces its structure, that is corrected in the same way."}, "structure": {"cell": {"a": 11.173, "b": 7.687, "c": 5.676}, "sites": [["Sr", "4c", 0.0393, 0.25, 0.0361], ["Ta", "8d", 0.1424, 0.5044, 0.5325], ["O", "4c", 0.145, 0.25, 0.4705], ["O", "4c", 0.3698, 0.25, 0.1329], ["O", "8d", 0.0233, 0.5319, 0.2825], ["O", "8d", 0.2159, 0.047, 0.8532]], "relaxed_in": "B3LYP", "starting_structure": "a measured one from the Crystallography Open Database", "before_relaxation": {"space_group": "Pnma", "cell": {"a": 11.013, "b": 7.632, "c": 5.621}, "sites": [["Sr", "4c", 0.0387, 0.25, 0.0377], ["Ta", "8d", 0.1426, 0.5042, 0.5362], ["O", "4c", 0.143, 0.25, 0.469], ["O", "4c", 0.371, 0.25, 0.141], ["O", "8d", 0.025, 0.533, 0.28], ["O", "8d", 0.215, 0.049, 0.859]]}}, "values": {"volume_Å3_per_atom": 13.54, "density_g_per_cm3": 7.43, "formation_energy_eV_per_atom": -3.327, "band_gap_eV": 5.08, "least_direct_gap_eV": 5.08, "magnetic_order": "none"}, "measured": ["Measured at an unlisted temperature: a = 11.013 Å, b = 7.632 Å and c = 5.621 Å (Zhurnal Neorganicheskoi Khimii 38, 1071, 1993; COD 1534928). The relaxed volume is 3.2% larger. In the measured cell, the relaxed fractional coordinates put every atom within 0.05 Å of its measured place."], "notes_on_the_results": {"notes": ["Relaxed SrTa₂O₆: space group Pnma, 36 atoms in the primitive cell, 13.54 Å³ per atom, 7.43 g/cm³", "Neighbours: Sr has 8 O at 2.56 to 2.73 Å [1 more O at 3.42 Å]. Ta has 6 O at 1.91 to 2.15 Å [TaO₆ octahedron, uneven bonds, angles 77 to 100°]. O1 has 2 Ta at 1.99 Å (160° apart) and 1 Sr at 2.73 Å. O2 has 2 Ta at 1.98 Å (146° apart) and 1 Sr at 2.67 Å. O3 has 2 Ta at 1.96 and 2.15 Å (103° apart) and 2 Sr at 2.56 and 2.59 Å. O4 has 2 Ta at 1.91 and 2.04 Å (141° apart) and 1 Sr at 2.72 Å. The shortest Ta–Ta distance is 3.20 Å, Sr–Ta 3.62 Å and Sr–Sr 3.96 Å.", "Formation energy: −3.327 eV per atom, from fcc Sr (space group Fm-3m), bcc Ta (space group Im-3m) and O₂ molecules.", "Magnetism: no moments.", "r²SCAN had relaxed the crystal to 13.18 Å³ per atom.", "Band gap (B3LYP): 5.08 eV, direct, at Γ. On this structure r²SCAN's gap is 3.73 eV, and direct."]}, "run_times": {"this_calculation": ["The learned potential PET-MAD, first guess at the structure, which DFT may not use (36 atoms): 10 s on 4 vCPUs (AMD EPYC).", "r²SCAN single point, 3 runs (36 atoms): from 14 s (24 k-points, spin-polarised) to 22 s (80 k-points) on 16 vCPUs, summing to 50 s.", "r²SCAN single point (36 atoms, 8 k-points): 13 s on 4 vCPUs (AMD EPYC).", "r²SCAN relaxation (36 atoms, 24 k-points, 6 steps): 14 s on 16 vCPUs (AMD EPYC).", "B3LYP relaxation (36 atoms, 8 k-points, 7 steps): 1.7 min on 16 vCPUs (Intel Xeon).", "r²SCAN single point with band energies (36 atoms, 16 k-points, bands at 58 k-points): 29 s on 16 vCPUs (Intel Xeon).", "r²SCAN single point with band energies (36 atoms, 16 k-points, bands at 4 k-points): 24 s on 4 vCPUs (AMD EPYC).", "B3LYP single point (36 atoms, 18 k-points): 21 s on 16 vCPUs (AMD EPYC).", "Together these used 60 vCPU-minutes."]}}